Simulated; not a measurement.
{"formula": "Ca3Zn3Te2O12", "space_group": "Ia-3d", "property": "electric field gradients and quadrupole couplings", "method": {"name": "r²SCAN", "program": "dft", "known_error": "In our tests on 74 crystals, 83 quadrupole couplings of various elements lay typically 10% from the measured ones, and within 25% four times in five, though small ones can be far off."}, "notes": ["The gradients are for atoms at rest. Vzz is the tensor's principal value of largest size. A coupling is the size of eQVzz/h, for the isotope's tabulated quadrupole moment Q (Stone, IAEA, INDC(NDS)-0833, 2021).", "Spin–orbit coupling is left out, which can move the gradients at and beside Te. In our tests it moved some heavy elements' by next to nothing, and Bi's in Bi₂Se₃ by over half.", "The remaining notes are on the crystal's structure and ground state.", "The gap in r²SCAN is typically 20 to 30% too narrow, by our tests."], "values": {"sites": {"Ca": {"Vzz_1e21_V_per_m2": 1.43, "asymmetry": 0.41, "isotope": "43Ca", "quadrupole_coupling_size_MHz": 1.41, "highest_NQR_line_MHz": 0.297}, "Zn": {"Vzz_1e21_V_per_m2": -1.88, "asymmetry": 0.0, "Vzz_axis": "along ⟨100⟩", "isotope": "67Zn", "quadrupole_coupling_size_MHz": 5.55, "highest_NQR_line_MHz": 1.67}, "Te": {"Vzz_1e21_V_per_m2": -0.115, "asymmetry": 0.0}, "O": {"Vzz_1e21_V_per_m2": 11.1, "asymmetry": 0.35, "isotope": "17O", "quadrupole_coupling_size_MHz": 6.9, "highest_NQR_line_MHz": 2.02}}}, "structure": {"cell": {"a": 12.575}, "sites": [["Ca", "24c", 0.125, 0, 0.25], ["Zn", "24d", 0.375, 0, 0.25], ["Te", "16a", 0, 0, 0], ["O", "96h", 0.0268, 0.0499, 0.6429]], "relaxed_in": "r²SCAN", "starting_structure": "a measured one from the Crystallography Open Database"}, "ground_state": {"method": "r²SCAN", "program": "dft", "energy_above_hull_meV_per_atom": 0, "magnetic_order": "none"}, "notes_on_the_results": {"notes": ["Among the atoms of Zn, Vzz lies along 3 different directions."]}, "run_times": {"this_property": ["r²SCAN single point with electric field gradients (80 atoms, 4×4×4 k-mesh): 25 s on 16 vCPUs (AMD EPYC)."]}}